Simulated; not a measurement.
{"formula": "Cr6GaAs", "space_group": "R-3", "property": "plasma frequency and Fermi velocity", "method": {"name": "r²SCAN", "program": "The DFT code and BoltzTraP2 26.3.1", "known_error": "In our tests on 28 metals, its plasma frequencies missed the measured ones by 13% in the median and were mostly too high, most of all in the magnets Fe and FeSn, at 1.7 and 2.6 times the measured."}, "notes": ["BoltzTraP2 interpolated the bands from 892 irreducible k-points. The sums over the Fermi surface are at 300 K, without spin–orbit coupling. The plasma frequency is Drude's, unscreened. All electrons are taken to have one mean free path λ, which isn't calculated. Correlations that make electrons heavier are left out.", "These are the figures of the magnetic order that is given, and can change much with that order.", "The remaining notes are on the crystal's structure and ground state.", "r²SCAN puts the magnetic metals Cr, Fe and Co too low in energy beside many of their compounds, so one that has been made can seem unstable, most of all where that element is among its competing phases.", "r²SCAN can give a metal moments that are too large, or that the real one lacks, and can choose the wrong order.", "r²SCAN's large moments on Cr made several metals' volumes over 5% too large in our tests."], "caution": "Some of these results are doubtful; see the notes after them.", "structure": {"cell": {"a": 6.922, "c": 8.409}, "sites": [["Cr", "18f", 0.0008, 0.274, 0.7517], ["Ga", "3a", 0, 0, 0], ["As", "3b", 0, 0, 0.5]], "relaxed_in": "r²SCAN", "starting_structure": "a calculated one, made by putting other elements into a structure from the Materials Project or the Crystallography Open Database and relaxing it with the learned potential PET-OMat"}, "values": {"plasma_frequency_eV": 0.79, "rms_fermi_velocity_1e5_m_per_s": 1.37, "resistivity_times_mean_free_path_1e-16_ohm_m2": 138, "lowest_plasma_frequency_eV": 0.7, "highest_plasma_frequency_eV": 0.94, "resistivity_times_mean_free_path_along_best_axis_1e-16_ohm_m2": 91.2, "resistivity_times_mean_free_path_along_worst_axis_1e-16_ohm_m2": 186}, "ground_state": {"method": "r²SCAN", "program": "dft", "energy_above_hull_meV_per_atom": 165, "magnetic_order": "antiferromagnetic"}, "notes_on_the_results": {"notes": ["The plasma frequency is 0.70 eV in the ab plane and 0.94 along c, with a root mean square of 0.79. On their own k-mesh, these sums have 0.18 states per eV and atom at the Fermi level.", "The resistivity times λ is 186 × 10⁻¹⁶ Ω m² in the ab plane and 91.2 along c, with a harmonic mean of 138.", "In this method it has few carriers, whose number rests on a slight overlap of the bands, so these figures are only rough.", "The remaining notes are on the crystal's structure and ground state.", "The crystal's relaxation began in space group Pm-3 with 8 atoms in the primitive cell, and didn't keep that symmetry."]}, "run_times": {"this_property": ["r²SCAN single point with band energies, 5 runs (8 atoms, 686 k-points, spin-polarised): from 22 s (bands at 120 k-points) to 61 s (bands at 892 k-points) on 16 vCPUs (AMD EPYC), summing to 3.2 min.", "BoltzTraP2, band interpolation and Boltzmann transport, 3 runs (8 atoms, 10 bands): from 5 s (120 irreducible k-points) to 10 s (892 irreducible k-points) on 4 vCPUs (AMD EPYC), summing to 20 s.", "Together these used 53 vCPU-minutes."]}}